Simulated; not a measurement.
{"formula": "Hf9Mo4Co", "space_group": "P6_3/mmc", "property": "electric field gradients and quadrupole couplings", "method": {"name": "r²SCAN", "program": "dft", "known_error": "In our tests on 74 crystals, 83 quadrupole couplings of various elements lay typically 10% from the measured ones, and within 25% four times in five, though small ones can be far off."}, "notes": ["The gradients are for atoms at rest. Vzz is the tensor's principal value of largest size. A coupling is the size of eQVzz/h, for the isotope's tabulated quadrupole moment Q (Stone, IAEA, INDC(NDS)-0833, 2021). A site's number counts its element's sites in the structure's order.", "Spin–orbit coupling is left out, which can move the gradients at and beside Hf. In our tests it moved some heavy elements' by next to nothing, and Bi's in Bi₂Se₃ by over half."], "values": {"sites": {"Hf1": {"Vzz_1e21_V_per_m2": -22.4, "asymmetry": 0.52, "isotope": "177Hf", "quadrupole_coupling_size_MHz": 1827, "highest_NQR_line_MHz": 381}, "Hf2": {"Vzz_1e21_V_per_m2": -14.5, "asymmetry": 0.24, "isotope": "177Hf", "quadrupole_coupling_size_MHz": 1180, "highest_NQR_line_MHz": 251}, "Mo1": {"Vzz_1e21_V_per_m2": 9.61, "asymmetry": 0.0, "isotope": "95Mo", "quadrupole_coupling_size_MHz": 5.11, "highest_NQR_line_MHz": 1.53}, "Mo2": {"Vzz_1e21_V_per_m2": -3.49, "asymmetry": 0.75, "isotope": "95Mo", "quadrupole_coupling_size_MHz": 1.86, "highest_NQR_line_MHz": 0.512}, "Co": {"Vzz_1e21_V_per_m2": 8.49, "asymmetry": 0.0, "Vzz_axis": "along c", "isotope": "59Co", "quadrupole_coupling_size_MHz": 86.2, "highest_NQR_line_MHz": 18.5}}}, "structure": {"cell": {"a": 8.665, "c": 8.383}, "sites": [["Hf", "6h", 0.5421, 0.0842, 0.25], ["Hf", "12k", 0.202, 0.404, 0.0592], ["Mo", "2a", 0, 0, 0], ["Mo", "6h", 0.8888, 0.7776, 0.25], ["Co", "2c", "1/3", "2/3", 0.25]], "relaxed_in": "r²SCAN", "starting_structure": "a calculated one from the Materials Project"}, "ground_state": {"method": "r²SCAN", "program": "dft", "energy_above_hull_meV_per_atom": 0, "magnetic_order": "none"}, "notes_on_the_results": {"notes": ["By Löwdin's projections, Co's d orbitals hold 7.93 electrons, and dxy + dx²−y² − (dxz + dyz)/2 − dz² is 0.00, with z along the axis of Vzz. These counts move charge from anions to cations, so they compare only between sites with like neighbours, and to about 0.03 electron. A positive imbalance makes Vzz more positive, but uneven p orbitals, which aren't counted, often outweigh it.", "At Hf1, Hf2, Mo1 and Mo2, a coarser mesh of k-points may change the gradient by up to a quarter, or by 0.04 × 10²¹ V/m² where it is small."]}, "run_times": {"this_property": ["r²SCAN single point with electric field gradients, 2 runs (28 atoms): 32 s (5×5×5 k-mesh) and 50 s (6×6×6 k-mesh) on 16 vCPUs (AMD EPYC).", "r²SCAN single point (28 atoms, 6×6×6 k-mesh): 64 s on 16 vCPUs (AMD EPYC).", "Together these used 39 vCPU-minutes."]}}